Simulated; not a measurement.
{"formula": "C24H18Cu2I2N4O3", "space_group": "C2", "property": "effective masses", "method": {"name": "r²SCAN+rVV10 without spin–orbit coupling or phonons, as the bare bands' conductivity masses, averaged over each edge's carriers at 300 K", "program": "The DFT code and BoltzTraP2 26.3.1"}, "notes": ["A carrier's mass is the harmonic mean over directions.", "The distance to the next band is the least at one k-point, among the states within 0.1 eV of the edge.", "A density-of-states mass gives the effective density of states at 300 K, and can lie under the conductivity mass where a band isn't parabolic.", "Spin–orbit coupling on its heavy atoms can change the masses markedly.", "Values are capped at 50 mₑ. A heavier mass is only rough, and the interpolation's noise can make it far too light.", "Coordinates of k are in the reciprocal axes of the conventional cell.", "The remaining notes are on the crystal's structure and ground state.", "r²SCAN binds monovalent Cu in halides too weakly against divalent Cu and the metal, by 0.3 to 0.5 eV for each Cu atom in our tests against measurement. So it makes the real CuCl, CuBr and CuI unstable, and halides with less Cu too stable.", "r²SCAN+rVV10 puts Cu's and Ag's filled d levels too high, so such a compound's gap is typically 0.6 to 1.1 eV too narrow, and can close."], "caution": "Some of these results are doubtful; see the notes after them.", "structure": {"cell": {"a": 31.136, "b": 4.059, "c": 8.848, "beta": 98.56}, "sites": [["N", "4c", 0.1059, 0, 0.6187], ["N", "4c", 0.1987, 0.5631, 0.237], ["H", "4c", 0.0077, 0.6583, 0.2894], ["H", "4c", 0.0391, 0.4168, 0.5349], ["H", "4c", 0.0604, 0.1053, 0.0832], ["H", "4c", 0.0897, 0.5744, 0.2151], ["H", "4c", 0.1089, 0.8744, 0.9093], ["H", "4c", 0.1327, 0.8896, 0.6755], ["H", "4c", 0.1492, 0.3613, 0.0828], ["H", "4c", 0.1878, 1.0008, 0.5515], ["H", "4c", 0.2428, 0.7831, 0.4039], ["Cu", "4c", 0.2442, 0.4677, 0.1034], ["C", "4c", 0.0174, 0.4808, 0.7519], ["C", "4c", 0.0237, 0.394, 0.9051], ["C", "4c", 0.044, 0.3507, 0.6544], ["C", "4c", 0.0565, 0.176, 0.9636], ["C", "4c", 0.0774, 0.1353, 0.7117], ["C", "4c", 0.0835, 0.0491, 0.8665], ["C", "4c", 0.0976, 0.9514, 0.465], ["C", "4c", 0.1234, 0.621, 0.2609], ["C", "4c", 0.1338, 0.8024, 0.3951], ["C", "4c", 0.1564, 0.5032, 0.1873], ["C", "4c", 0.1776, 0.8554, 0.4497], ["C", "4c", 0.2086, 0.7339, 0.3674], ["O", "2a", 0, 0.5618, 0], ["O", "4c", 0.0636, 0.0256, 0.3835], ["I", "4c", 0.2013, 0.484, 0.8271]], "relaxed_in": "r²SCAN+rVV10", "starting_structure": "a measured one from the Crystallography Open Database"}, "values": {"electron_mass_mₑ": 7.6, "electron_masses_by_direction_mₑ": {"along b": 3.4, "at 19° from [10−1]": 11, "at 34° from the normal to the ab plane": "over 50"}, "electron_mass_within_layers_mₑ": 5.2, "electron_density_of_states_mass_mₑ": 5.8, "effective_density_of_conduction_states_at_300_K_per_cm3": 3.5e+20, "conduction_bottom_at": "zone-boundary point k = (1, 0, 0)", "distance_to_the_next_conduction_band_eV": 0.02, "hole_mass_mₑ": 1.5, "hole_masses_by_direction_mₑ": {"along b": 0.52, "along c": "over 50", "normal to the bc plane": "over 50"}, "hole_mass_within_layers_mₑ": 1.0, "hole_density_of_states_mass_mₑ": 4.1, "effective_density_of_valence_states_at_300_K_per_cm3": 2.1e+20, "valence_top_at": "Γ", "distance_to_the_next_valence_band_eV": 0.18}, "ground_state": {"method": "r²SCAN+rVV10", "program": "dft", "energy_above_hull_meV_per_atom": 227, "magnetic_order": "none"}, "notes_on_the_results": {"notes": ["Electrons, whose edge lies at the zone-boundary point k = (1, 0, 0): 3.44 mₑ along b, 10.8 at 19° from [10−1] and 87 at 34° from the normal to the ab plane, with a harmonic mean of 7.58. Within the layers the mass runs from 3.44 mₑ along b to 11.0 at 29° from [10−1], with a harmonic mean of 5.24. Their density-of-states mass, with all bands and valleys, is 5.82 mₑ. At the edge's own wavevector, the next band lies 0.07 eV higher. Among the states within 0.1 eV of the edge, that vertical distance falls to about 0.02 eV.", "The valence band comes within 0.02 eV of its top at the zone-boundary point k = (1, 0, 0) too.", "Holes, whose edge lies at Γ: 0.52 mₑ along b, 500 along c and 11000 normal to the bc plane, with a harmonic mean of 1.55. Within the layers the mass runs from 0.52 mₑ along b to 770 at 29° from [10−1], with a harmonic mean of 1.03, or 1.02 with the heavier counted as 50. Their band comes within 0.02 eV of that edge at the zone-boundary point k = (1, 0, 0), where the gap counts as direct. Their density-of-states mass, with all bands and valleys, is 4.14 mₑ. At the edge's own wavevector, the next band lies 0.29 eV lower. Among the states within 0.1 eV of the edge, that vertical distance falls to about 0.18 eV.", "With spin–orbit coupling the valence top is at a point near k = (0, 0, 0.17), so the holes' masses may differ from these.", "The remaining notes are on the crystal's structure and ground state.", "Its volume ends 5% smaller than in the measured structure from which it began. The calculation leaves out thermal and zero-point expansion."], "on_the_method": {"known_error": "We have no test on bands as narrow as its electrons', whose masses depend strongly on the functional, and whose real carriers often hop as small polarons, while in our tests the holes' masses of nine semiconductors were 13% off HSE06's."}}, "run_times": {"this_property": ["r²SCAN+rVV10 single point with band energies, 6 runs (53 atoms, 36 k-points): from 14 s (bands at 1 k-point) to 2.1 min (bands at 320 k-points) on 16 vCPUs (AMD EPYC), summing to 7.0 min.", "BoltzTraP2, band interpolation and Boltzmann transport (53 atoms, 5 bands, 340 irreducible k-points): 4 s on 4 vCPUs (AMD EPYC).", "Together these used 1.9 vCPU-hours."]}}